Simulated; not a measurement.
{"formula": "ZrRhAu", "space_group": "P6_3/mmc", "property": "optical response and colour of a metal", "method": {"name": "r²SCAN", "program": "dft", "known_error": "In our tests on 21 metals, its reflectance near 633 nm missed the measured one by 4 percentage points in the median, but by 19 to 28 in copper, TiN and AuAl₂, and in an earlier test by 38 in VN."}, "notes": ["The spectrum is that of independent particles, without local fields or spin–orbit coupling. The free electrons' damping isn't calculated, but taken as 0.1 eV. The transitions between bands are smeared by 0.1 eV, and their lifetimes, which would smooth peaks and dips, are left out.", "A reflectance is a flat surface's at normal incidence, and the colour is that of its mirror reflection in daylight. They and ε are means over polarisations. The film is free-standing and has that mean ε, and the sunlight is AM1.5G. The sphere is far smaller than the wavelength, and a value for a range is a mean over photon energy. The dip is the lowest clear local minimum from 390 to 750 nm, and its place is only rough.", "r²SCAN puts the filled d bands of Au too high, so any transitions from them begin too low, in a true metal by some tenths of an eV.", "The lowest plasmon is taken as the first energy at which ε₁ rises through zero with an ε₂ under 2, or under 5 if that zero is sharp. The strongest peak of energy loss can lie far higher. Over 8 eV ε₁ often grazes zero, so the plasmon can be many eV wide, and another zero could have counted. Its energy hasn't been tested against measurement."], "values": {"unscreened_plasma_energy_of_free_electrons_eV": 4.1, "least_unscreened_plasma_energy_over_polarisations_eV": 3.9, "polarisation_of_plasmon_and_onset": "along c", "lowest_plasmon_eV": 11.6, "interband_onset_eV": null, "reflectance_percent": {"450 nm": 55, "550 nm": 50, "633 nm": 50, "650 nm": 49}, "permittivity_at_633_nm": {"ε1": 9.6, "ε2": 21}, "dip_in_reflectance": {"wavelength_nm": 740, "reflectance_percent": 44}, "interband_ε2": {"0.5 eV": 111, "0.75 eV": 40, "1 eV": 20, "1.25 eV": 15, "1.5 eV": 15, "2 eV": 22, "3 eV": 18, "5 eV": 13}, "colour_CIELAB": {"L*": 77, "a*": 0, "b*": -4, "C*": 4}, "sunlight_absorbed_by_an_opaque_piece_percent": 43, "daylight_through_a_10_nm_film_percent": 20, "width_of_hyperbolic_range_eV": 0.0, "absorption_of_a_small_sphere_in_water_um2_per_um3": {"400 to 700 nm": 11, "700 to 1350 nm": 7.2}, "mean_interband_ε2_from_800_to_2500_nm": 32}, "structure": {"cell": {"a": 4.698, "c": 5.455}, "sites": [["Zr", "2c", "1/3", "2/3", 0.25], ["Rh", "2d", "1/3", "2/3", 0.75], ["Au", "2a", 0, 0, 0]], "relaxed_in": "r²SCAN", "starting_structure": "a calculated one from the Alexandria database"}, "ground_state": {"method": "r²SCAN", "program": "dft", "energy_above_hull_meV_per_atom": 88, "magnetic_order": "none"}, "notes_on_the_results": {"notes": ["The free electrons' plasma energy is 4.10 eV (3.9 across c and 4.5 along c). The plasmon is given for light polarised along c, where the crystal conducts best. That polarisation's ε₁ first rises through zero at 1.37 eV, but with an ε₂ of 19 that is too damped to count as a plasmon. The lowest zero that is sharp, or has little loss, is the plasmon at 11.60 eV.", "Up to 8 eV, the mean ε₂ of the transitions between bands has local peaks of 25 at 2.5 eV and 15 at 4.8 eV. For light polarised along c, the ε₂ of the transitions between bands is already over 1 at 0.3 eV, the lowest energy that is looked at, so no onset is given. A clear window, in which it stays under 1 just above the plasmon, is looked for only where the plasmon lies under 5 eV.", "At 633 nm, depending on the polarisation, it reflects 49% across c and 51% along c, a contrast of 2 points.", "Between 0.5 and 5 eV, a small sphere of it in water absorbs with its most prominent peak at 4.28 eV, where its cross-section for each volume is 39 μm² per μm³ and ε is −4.5 + 7.5i for the polarisation that absorbs most. The sphere's plasmon needs ε₁ near −3.5 and a small ε₂.", "From 3.75 eV to 4.90 eV, ε₁ is negative for one polarisation and positive for another, and that is the widest of several such stretches. But to count as hyperbolic it has to be larger in size than ε₂ in both, and no such range is 0.05 eV wide. Within that stretch it comes nearest at 4.30 eV, where ε is 4.7 + 8.9i across c and −4.0 + 7.5i along c."]}, "run_times": {"this_property": ["r²SCAN single point with independent-particle optics (6 atoms, 648 k-points, 102 bands, k·p interpolation between the k-points): 65 s on 4 vCPUs (Intel Xeon)."]}}